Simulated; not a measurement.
{"property": "capture of carriers at a defect's level", "host": "β-Ga₂O₃", "formula": "Ga2O3", "space_group": "C2/m", "defect": "C on a site of O next to Zr on a site of Ga", "symbol": "C_O–Zr_Ga", "level": "(+2/+1)", "lies_on": "site 1 of O's 3 kinds (3 Ga at a mean 1.91 Å in the crystal) and site 2 of Ga's 2 kinds (6 O at a mean 2.00 Å in the crystal)", "method": "Every value is calculated by DFT, and not measured, in our plane-wave PAW DFT code. Each is under its method's name: the screened hybrid HSE06; DD-r²SCAN, which is r²SCAN with a share of 1/ε∞ = 0.265 of unscreened exact exchange; the middle-range hybrid HISS; or plain r²SCAN, whose gap is too narrow. The cell has 170 sites, on r²SCAN's lattice, with one mean-value k-point and smooth cutoffs centred on 510 eV (HSE06 and HISS) and 540 eV (DD-r²SCAN and r²SCAN). Each charge's start came from a search of many sites, shapes and spins in r²SCAN and HSE06, on an earlier build. HSE06 relaxed those starts. To find two states that a downhill path joins, one charge's structure is then given the other charge and relaxed. Each method relaxed both states at those spins, and followed each along the line through the minima, with closed shells kept unpolarised. Lower electronic states were searched for at both minima's structures, and not at the other points. The points take a looser SCF tolerance than the default, which moved a test's energy by under 0.2 meV. Where the carrier leaves its orbital on the defect, the difference of the two curves is extended as a straight line. Levels have Kumagai and Oba's correction (Phys. Rev. B 89, 195205), and count from that method's own band edges. The ions beyond the cell are added, as a second vibration that a point charge displaces, to the relaxation energies, Huang–Rhys factors, light, barriers and cross-sections. Cross-sections follow Alkauskas, Yan and Van de Walle (Phys. Rev. B 90, 075202), on each method's anharmonic curves. All take HSE06's electron–phonon coupling with the bands within 26 meV of the edge, uncorrected for the cell's charge, and a point charge's Sommerfeld factor at HSE06's harmonic mean mass. That analysis is by our own code. There is no spin–orbit coupling, dispersion term, vibrational entropy or narrowing of the gap by vibrations.", "lab_check": {"result": "This kind missed most of the marks that were set before it was compared with measurements. Only its levels passed. The figures are HSE06's, mostly for Si, Ge and GaN, and no gate oxide or silicon nitride was checked.", "levels": "Passed in HSE06 and DD-r²SCAN, and missed in the other two. 55 of 57 were found, and missed by 0.13 eV on average (10% of the gap), and by up to 0.67. DD-r²SCAN's missed by 0.13, HISS's by 0.18 and r²SCAN's by 0.28. Differences within a host missed by 0.14 eV, which is 90% of their mean size, though those over 0.2 eV had the right sign in 93% of pairs. The only three in oxides (Ga₂O₃ and ZnO) were all about 0.4 eV too shallow (34 to 71% of their depth). HSE06's gaps of GaN and AlN are 8% too narrow, and the other hybrids' 5 to 16% too wide. Oxides' gaps may be further off.", "relaxation_energies": "Missed. 20 were too large by 0.17 eV on average (53% of the measured mean), as an offset and not a factor, and the other hybrids' were larger still. In GaN about 0.07 eV of that comes from how the measured ones are defined. Changes within a host were good to 28%, and those over 0.1 eV had the right sign in 96% of pairs. Ten phonon energies were 37% too low, largely as they leave out the ions beyond the cell.", "light": "Missed. All 16 energies were too low, by 0.45 eV on average (17%; DD-r²SCAN's missed by 12% and HISS's by 11%) and by up to 1.3 in ZnO, though changes over 0.2 eV within a host all had the right sign. Ten widths in GaN were within 11% on average, but their order was unreliable.", "cross_sections": "Missed badly. 30 of 44 got a value. The 16 that release under three times their relaxation energy were off by a median factor of 10, and by up to 10⁵. The other 14 were off by a median factor of about 6,000, and by up to 10¹⁰ or more, nearly all too low, as were all 7 at attractive centres.", "barriers": "Missed. The cross-sections' own had a value for only 11, which missed by 0.02 eV on average, or as much as their size. Of the 16 classical barriers on the curves, 8 were under 0.1 eV, and the rest were 0.12 to 2.3 eV. So a high barrier or a small cross-section here doesn't show that the real capture is slow."}, "known_error": "A random sample, of 69 levels of 25 defects, was repeated in HSE06 in a cell about twice as large, at one k-point. In gaps over 2 eV the levels moved by 0.3% of the gap on average, the relaxation energies by 1.5% of their mean and the barriers by 5% of theirs. In narrower gaps those were 1.3%, 7% and 27%, the last mostly in a few cases. Cross-sections typically moved under twofold, but at worst by over 10⁵ (in Ge). By the later, fuller set of those repeats, about one in nine distances between the minima, and one in seven Huang–Rhys factors, moved by 10% or more. Searching 26 crossings in all coordinates changed their barriers by about 20% of their mean, and lowered 5 by over 0.1 eV. In a small cell, VASP's HSE06 repeated 172 sums of the two relaxation energies to 0.3% of their mean in the wider gaps, and to 0.5% in the narrower. In one more it ended in another electronic state, and was 55% higher. A barrier that rests on an extended curve is rough. Searching 61 defects again, with three times the random moves, found a lower state at 7 of their 183 stable charges (4%).", "definitions": "Q is the mass-weighted distance along the straight line from the higher charge's minimum (x = 0) to the lower's (x = 1). A charge's relaxation energy is its energy at the other's structure above its own minimum. Its phonon energy is from the cell's curvature along Q about that minimum, and its Huang–Rhys factor counts the phonons in its relaxation. A barrier on the curves is the least classical energy at which the two states meet, with the carrier at its band's edge. Tunnelling or a crossing off the line can make a real activation energy far lower, and a repulsive centre's field adds to it. Marcus's is (released − λ)²/4λ, for the mean relaxation energy λ, where the two are within twofold. A capture is inverted if it releases more than the final charge's relaxation energy. Light's energies are vertical ones, between the level and that band's edge. They're given where they lie in the gap and both charges keep the carrier on the defect, and don't show that it glows. A width is at half height, for a Gaussian. It takes one vibration along the line for all those in the cell, and so is narrower than they would give wherever soft and stiff ones both take part. A cross-section is for direct capture by many phonons alone, into one final structure, and is the coefficient over √(3kT/m), with the density-of-states mass. It leaves out capture through excited or hydrogen-like states, other vibrations, Auger capture and light, so a real one can be far larger. The carrier is taken to be in its band, though many oxides trap holes by themselves. A host's atom between the sites, with an empty site beside it, has sometimes just swung aside by about 1 Å, with its bonds whole. A small v is a vacancy.", "notes_with_values_in_HSE06_unless_they_name_another_method": ["In this host HSE06 traps a hole with no defect, about 0.24 eV from its band's edge. So a defect binds one only by as much as its level is deeper than that.", "Some of these results are doubtful; see the notes after them."], "band_gap_eV": {"HSE06": 4.21, "DD-r²SCAN": 5.54, "HISS": 5.39, "r²SCAN": 3.02}, "level_above_valence_band_eV": {"HSE06": 2.61, "DD-r²SCAN": 3.43, "HISS": 3.35, "r²SCAN": 1.77}, "distance_between_the_minima_u½Å": {"HSE06": 2.42, "DD-r²SCAN": 2.49, "HISS": 2.57, "r²SCAN": 2.28}, "longest_move_of_an_atom_Å": {"HSE06": 0.17, "DD-r²SCAN": 0.17, "HISS": 0.16, "r²SCAN": 0.16}, "part_of_each_relaxation_energy_from_ions_beyond_the_cell_eV": 0.3, "states": [{"charge": 2, "net_spin_μB": 1, "structure_in_HSE06": "One O lies between the sites, with 1 C at 1.36 Å and 2 Ga at 1.93 to 2.36 Å. One C lies 0.69 Å from a 3-fold site of O, with 1 O at 1.36 Å, 2 Ga at 1.99 to 2.14 Å and 1 Zr at 2.33 Å. One Zr lies on a 6-fold site of Ga, with 5 O at 2.03 to 2.20 Å and 1 C at 2.33 Å. A 3-fold site of O is empty, 1.11 Å from the O, 2.41 Å from the C and 4.58 Å from the Zr.", "relaxation_energy_eV": {"HSE06": 1.22, "DD-r²SCAN": 1.3, "HISS": 1.33, "r²SCAN": 1.14}, "phonon_energy_meV": {"HSE06": 36, "DD-r²SCAN": 36, "HISS": 35, "r²SCAN": 36}, "Huang_Rhys_factor": {"HSE06": 30.0, "DD-r²SCAN": 32.0, "HISS": 33.0, "r²SCAN": 27.0}}, {"charge": 1, "net_spin_μB": 0, "structure_in_HSE06": "One C lies 0.69 Å from a 3-fold site of O, with 1 O at 1.48 Å, 2 Ga at 1.98 to 2.13 Å and 1 Zr at 2.14 Å. One Zr lies on a 6-fold site of Ga, with 5 O at 2.06 to 2.32 Å and 1 C at 2.14 Å. Those two atoms are 2.14 Å apart. Of the host's other atoms, these have drawn apart: O–Ga from 1.94 to 3.10 Å.", "relaxation_energy_eV": {"HSE06": 1.23, "DD-r²SCAN": 1.3, "HISS": 1.33, "r²SCAN": 1.14}, "phonon_energy_meV": {"HSE06": 38, "DD-r²SCAN": 39, "HISS": 38, "r²SCAN": 39}, "Huang_Rhys_factor": {"HSE06": 28.0, "DD-r²SCAN": 30.0, "HISS": 31.0, "r²SCAN": 26.0}}], "electron_capture": {"reaction": "C_O–Zr_Ga(+2) + e⁻ → C_O–Zr_Ga(+1)", "centre": "attractive", "energy_released_eV": {"HSE06": 1.59, "DD-r²SCAN": 2.11, "HISS": 2.04, "r²SCAN": 1.25}, "barrier_rests_on_an_extended_curve_in": "r²SCAN", "barrier_on_the_curves_eV": {"HSE06": 0.03, "r²SCAN": 0.0}, "Marcus's_barrier_eV": {"HSE06": 0.03, "DD-r²SCAN": 0.13, "HISS": 0.09, "r²SCAN": 0.0}, "emitted_light_eV": {"HSE06": 0.36, "DD-r²SCAN": 0.81, "HISS": 0.71, "r²SCAN": 0.11}, "its_width_at_0_K_eV": {"DD-r²SCAN": 0.57}, "absorbed_light_that_frees_the_carrier_eV": {"HSE06": 2.82, "DD-r²SCAN": 3.41, "HISS": 3.37, "r²SCAN": 2.39}, "doubts_on_the_cross_section": "A value over 1.6e-13 cm² passes what s-wave scattering allows at 300 K, so it only shows that the capture is very fast.", "direct_multiphonon_cross_section_at_300_K_cm²": {"HSE06": 9.9e-14, "DD-r²SCAN": 7.2e-15, "HISS": 1.8e-14, "r²SCAN": 1.7e-13}, "its_range_among_the_hybrids_in_decades": 1.1, "in_HSE06": {"coupling_eV_per_u½Å": 0.044, "coupling_taken_at": "C_O–Zr_Ga(+1)", "Sommerfeld_factor_at_300_K": 15.0, "coefficient_at_300_K_cm³_per_s": 2.2e-06, "cross_section_cm²": {"150 K": 1.7e-13, "450 K": 7.3e-14}, "its_activation_energy_near_300_K_eV": -0.02}}, "hole_capture": {"reaction": "C_O–Zr_Ga(+1) + h⁺ → C_O–Zr_Ga(+2)", "centre": "repulsive", "energy_released_eV": {"HSE06": 2.61, "DD-r²SCAN": 3.43, "HISS": 3.35, "r²SCAN": 1.77}, "Marcus's_barrier_eV": {"HSE06": 0.39, "DD-r²SCAN": 0.87, "HISS": 0.77, "r²SCAN": 0.09}, "emitted_light_eV": {"HSE06": 1.39, "DD-r²SCAN": 2.13, "HISS": 2.02, "r²SCAN": 0.64}, "its_width_at_0_K_eV": {"HSE06": 0.56, "DD-r²SCAN": 0.58, "HISS": 0.58}, "absorbed_light_that_frees_the_carrier_eV": {"HSE06": 3.84, "DD-r²SCAN": 4.73, "HISS": 4.68, "r²SCAN": 2.91}, "doubts_on_the_cross_section": "A point charge overstates the repulsion of so heavy or weakly screened a carrier.", "direct_multiphonon_cross_section_at_300_K_cm²": {"HSE06": 4.3e-24, "DD-r²SCAN": "under 1e-24", "HISS": "under 1e-24", "r²SCAN": 7.1e-21}, "in_HSE06": {"coupling_eV_per_u½Å": 0.015, "coupling_taken_at": "C_O–Zr_Ga(+2)", "Sommerfeld_factor_at_300_K": 1.4e-05, "coefficient_at_300_K_cm³_per_s": 2.6e-17, "cross_section_cm²": {"150 K": "under 1e-24", "450 K": 1.2e-22}, "its_activation_energy_near_300_K_eV": 0.21}}, "agreement_between_methods": {"the_level_lies": {"in the gap's upper half": "HSE06, DD-r²SCAN, HISS and r²SCAN"}, "the_lower_barrier_on_the_curves_is": {"the electron's": "HSE06, DD-r²SCAN, HISS and r²SCAN"}, "the_electron's_capture_is": {"inverted": "HSE06, DD-r²SCAN, HISS and r²SCAN"}, "the_hole's_capture_is": {"inverted": "HSE06, DD-r²SCAN, HISS and r²SCAN"}, "range_of_λ_among_the_hybrids_as_percent_of_its_mean": 8}, "atoms_in_HSE06": {"orbital_that_takes_the_carrier": "By Löwdin's projections at x = 0.5 and one k-point, which can make like atoms differ, it has 45% on C1 (mostly p), 17% on Zr1 (mostly d) and 15% on O1 (mostly p), and 1% on the half of the atoms that is furthest from the defect.", "bonds_and_near_distances_that_change_most_Å_from_+2_to_+1": ["Ga3–O1 2.358 → 2.164", "C1–Zr1 2.327 → 2.137", "O6–Zr1 2.196 → 2.315", "O1–C1 1.364 → 1.475", "O4–Ga6 2.111 → 2.023", "O8–Ga4 1.981 → 2.047"], "columns": "atom | place at x = 0, in Å from the defect's middle | move to x = 1, in Å | moments at x = 0 and 1, in μB | Bader charges likewise", "nearest_atoms": ["O1 | 0.64 0.54 -0.36 | 0.07 0.05 -0.11 | 0.19 0.00 | -1.24 -1.22", "C1 | -0.56 0.01 0.02 | 0.09 -0.14 0.05 | 0.45 0.00 | -0.39 -0.79", "Zr1 | -1.39 -1.74 1.31 | 0.05 0.07 -0.06 | 0.13 0.00 | 2.65 2.54", "Ga1 | 1.78 1.12 1.08 | -0.01 -0.01 -0.07 | 0.01 0.00 | 1.98 1.97", "Ga2 | -1.58 -0.34 -1.65 | 0.00 0.01 0.09 | 0.04 0.00 | 1.78 1.74", "O2 | -1.10 -3.42 0.19 | 0.01 -0.01 0.00 | 0.00 0.00 | -1.34 -1.35", "O4 | 0.54 -1.84 2.09 | 0.02 -0.05 0.08 | 0.01 0.00 | -1.36 -1.36", "Ga3 | 1.65 -0.50 -2.22 | -0.05 0.03 0.09 | 0.00 0.00 | 2.03 2.04", "Ga4 | -1.43 1.30 1.49 | 0.03 -0.03 -0.11 | 0.04 0.00 | 1.91 1.84", "O5 | -1.61 -0.31 2.91 | 0.02 -0.01 0.01 | 0.00 0.00 | -1.37 -1.37", "O6 | -1.59 -3.33 2.81 | 0.01 -0.04 0.00 | 0.01 0.00 | -1.35 -1.36", "Ga5 | 1.70 2.87 -2.34 | -0.01 -0.01 0.01 | 0.00 0.00 | 2.01 2.01", "O7 | 1.83 1.18 -3.41 | -0.01 0.01 0.01 | 0.00 0.00 | -1.33 -1.34", "Ga6 | 0.31 -3.37 3.53 | -0.01 0.00 0.01 | 0.00 0.00 | 2.05 2.05", "O8 | -1.63 2.72 2.86 | 0.01 -0.01 -0.04 | 0.00 0.00 | -1.34 -1.34"]}, "curves_in_HSE06": {"columns": "x | Q in u½Å | the cell's energy in eV above its own minimum, of C_O–Zr_Ga(+2) | of C_O–Zr_Ga(+1). Brackets mark a point that the curve leaves out, as one charge's electrons are changing their state there or before it, and a dash one that wasn't obtained.", "points": ["-1.84 | -4.44 | 2.581 | –", "-1.32 | -3.18 | 1.382 | (3.613)", "-0.84 | -2.03 | 0.587 | (2.685)", "-0.39 | -0.95 | 0.134 | 1.721", "0.00 | 0.00 | 0.000 | 0.933", "0.25 | 0.60 | 0.056 | 0.539", "0.50 | 1.21 | 0.227 | 0.246", "0.75 | 1.81 | 0.516 | 0.063", "1.00 | 2.42 | 0.927 | 0.000", "1.38 | 3.32 | 1.774 | 0.149", "1.75 | 4.22 | 2.879 | 0.611", "2.12 | 5.12 | (4.191) | 1.411", "2.50 | 6.04 | – | 2.612"]}, "host_crystal": {"primitive_cell_Å": ["0.0000 3.0398 0.0000", "-1.3888 0.0000 5.6410", "6.1283 -1.5199 0.0022"], "supercell_matrix": [[-2, -2, -1], [-4, 1, 0], [1, -1, -2]], "nearest_image_Å": 12.6, "means_over_directions_in_r²SCAN": {"optical_permittivity": 3.78, "static_permittivity": 11.0, "mean_longitudinal_optical_phonon_meV": 80}, "masses_of_one_band_and_valley_in_HSE06": {"electron": {"density_of_states": 0.27, "harmonic_mean": 0.27}, "hole": {"density_of_states": 3.7, "harmonic_mean": 3.6}}}, "notes_on_the_results": {"notes_with_values_in_HSE06_unless_they_name_another_method": ["C_O–Zr_Ga(+2) is never the lowest charge (a negative U), by at least 0.12 eV: +4 and +1 are equal at 2.06 eV from the valence band's edge, though their lowest states and its own aren't all on one kind of site.", "This C_O–Zr_Ga(+1) lies 0.67 eV above the lowest that was found at that charge, which lies on site 2 of Ga's 2 kinds (6 O at a mean 2.00 Å in the crystal) and site 3 of O's 3 kinds (3 Ga at a mean 1.87 Å in the crystal). The level between the two charges' lowest states, which needs a change of site, is at 1.95 eV from the valence band's edge.", "In the search for starts this pair at +2 and +1 lay above its separated parts at every Fermi level, so there it isn't bound, and would last only while they can't move."]}, "run_times": ["HSE06 relaxation and search for lower electronic states in our DFT code, 4 runs (170 atoms): 24 to 35 s each on one H100.", "HSE06 in our DFT code: both charges' relaxations, the points of both curves, and the searches for lower electronic states (170 atoms): 202 s on one H100.", "HSE06 relaxation of the perfect supercell, and band edges in the primitive cell, in our DFT code (170 atoms): 19 s on one H200.", "HSE06 electron–phonon couplings with the band edges in our DFT code (170 atoms): 171 s on one H100.", "DD-r²SCAN in our DFT code: both charges' relaxations, the points of both curves, and the searches for lower electronic states (170 atoms): 321 s on one H100.", "DD-r²SCAN relaxation of the perfect supercell, and band edges in the primitive cell, in our DFT code (170 atoms): 17 s on one H200.", "HISS in our DFT code: both charges' relaxations, the points of both curves, and the searches for lower electronic states (170 atoms): 286 s on one H100.", "HISS relaxation of the perfect supercell, and band edges in the primitive cell, in our DFT code (170 atoms): 51 s on one H200.", "r²SCAN in our DFT code: both charges' relaxations, the points of both curves, and the searches for lower electronic states (170 atoms): 1,038 s on 32 vCPUs (Intel Xeon 6975P-C).", "r²SCAN relaxation of the perfect supercell, and band edges in the primitive cell, in our DFT code (170 atoms): 20 s on 32 vCPUs (AMD EPYC)."]}